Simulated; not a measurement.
{"formula": "FeO(OH)", "space_group": "Cmc2_1", "property": "magnetocrystalline anisotropy and orbital moments", "method": {"name": "r²SCAN with spin–orbit coupling, in the projected form, by second variation, without the spins' canting", "program": "dft", "known_error": "On insulators with first-row d³ or high-spin d⁵ ions in our tests, it missed the measured anisotropy by up to 0.35 meV per magnetic atom. On eight of those in the DFT code, second variation missed by up to 0.13 meV, which was half of that crystal's measured value, and gave the wrong sign for one with a tiny anisotropy. r²SCAN has no unique form for spins that can tilt. On 60 random magnets with small cells, in the DFT code but with older PAW data and coarser k-meshes, the spin–orbit part in its multicollinear form, which we trust less, differed from the projected form's by a median of 21%, and had the other sign for 6."}, "notes": ["These values belong to the calculated collinear order, which may well not be the real one, and another order would have others.", "The anisotropy is for 0 K, and includes the dipolar energy. We haven't tested the orbital moments against measurements.", "An element's sites are numbered as they come in the structure.", "The remaining notes are on the crystal's structure and ground state.", "A real form can lie above another if it is made at high pressure or temperature. DFT can also misrank two forms, as r²SCAN puts rutile above anatase, and hcp Co above bcc.", "In our tests on oxides, the gap in r²SCAN with a U missed measured ones by 0.5 eV on average, and was about as often too wide as too narrow.", "r²SCAN+U+rVV10 can choose the wrong magnetic order, or give one to a crystal that really has none."], "caution": "The crystal's structure or ground state is in some doubt; see the notes after the results.", "values": {"anisotropy_constant_MJ_per_m3": 0.58, "anisotropy_energy_meV_per_magnetic_atom": 0.13, "easy_axis": "a", "hard_axis": "[0 −0.07 1]", "direction_is_clear_of_the_known_error": false, "orbital_moments_μB": {"spins along a": {"Fe": 0.017}, "spins along [0 1 0.70]": {"Fe": 0.016}}}, "measured": ["Measured on FeO(OH) (α (goethite), Pnma): magnetic anisotropy constant 0.06 MJ/m³."], "structure": {"cell": {"a": 3.063, "b": 12.39, "c": 3.882}, "sites": [["Fe", "4a", 0, 0.1765, 0], ["O", "4a", 0, 0.2093, 0.4994], ["O", "4a", 0, 0.429, 0.5034], ["H", "4a", 0, 0.4821, 0.3098]], "relaxed_in": "r²SCAN+U+rVV10 (U = 2.5 eV on Fe)", "starting_structure": "a measured one from the Crystallography Open Database"}, "ground_state": {"method": "r²SCAN+U+rVV10", "program": "dft", "energy_above_hull_meV_per_atom": 31, "magnetic_order": "antiferromagnetic"}, "notes_on_the_results": {"notes": ["In the calculated order, spins are opposed in 1/3 of the Fe–Fe pairs at 3.07 Å and in all at 3.88 Å. The real crystal's pattern can be another.", "Spin–orbit coupling is added to the collinear state by second variation. In r²SCAN the spin moments within atomic spheres are Fe ±3.86, O1 ±0.18, O2 ±0.09 μB. This calculation leaves out the U, so its moments and gap differ from the ground state's. Without spin–orbit coupling, and on a rough k-mesh, the gap is about 1.4 eV.", "The easiest direction comes out as a. Spins along [0 1 0.70] cost 0.134 meV per magnetic atom more, and along [0 −0.07 1], the hardest, 0.379. The barrier between the first two is K = 0.58 MJ/m³. In our tests on insulators semilocal functionals have missed by as much as this K, so which direction is easiest is in some doubt. The order has less symmetry than the crystal, and these directions are for one of its domains.", "In meV per magnetic atom, the energy along [0 1 0.70] less that along a is made of +0.070 from spin–orbit coupling in second variation and +0.064 from the dipolar fields between the atoms (without a sample's shape). Half the change in each element's spin–orbit energy is Fe +0.076, O −0.005, H +0.000. That splits what two elements cause together equally between them, and would add up to the first part if second order were exact.", "Orbital moments are means over a site's atoms, projected on orthogonalised (Löwdin) atomic orbitals, in second variation, and positive where parallel to the atom's spin.", "The dipolar part is summed over the spin density of the run without spin–orbit coupling. It leaves out each atom's field on itself, taking an atom to be all the points that lie nearest to it. With touching spheres as the atoms, it would be +0.060 meV per magnetic atom, in place of +0.064.", "In its projected form, r²SCAN sees the spin density only along the direction that is being tested, so a tilt of the spins away from that direction has no exchange field. Symmetry lets the spins cant when they lie along some of these directions. The projected form leaves out the energy of that canting, which can exceed the whole anisotropy, and reverse its sign. Second variation in the multicollinear form, which includes canting but can also give an ion a false anisotropy, above all one of spin ½, would make the whole energy along [0 1 0.70] less that along a +0.257 meV per magnetic atom, in place of +0.134.", "The finest k-mesh has 648 points, with a smearing of 0.05 eV. The directions are compared by their free energies at that smearing. The PAW data and the cutoff, of 594 eV, are the defaults of the DFT code.", "The remaining notes are on the crystal's structure and ground state.", "An atom of Fe has a shortest bond of 1.98 Å, against 1.81 in the starting structure. So it may have ended in a higher spin state than the real crystal's, and then the structure, moments and gap aren't the real one's.", "The crystal lies 31 meV per atom above another structure of this formula, a measured one (COD 2211652) in space group Pnma."]}, "run_times": {"this_property": ["r²SCAN single point (16 atoms, 81 k-points, spin-polarised): 10 s on 4 vCPUs (Intel Xeon).", "NumPy and SciPy, dipolar sum over the spin density: 5 s on 4 vCPUs (Intel Xeon).", "r²SCAN single point with force-theorem magnetic anisotropy, continued from the converged state, 2 runs (16 atoms, 81 k-points, 648-point k-mesh for the non-self-consistent bands, spin-polarised): 2.8 to 4.0 min each on 4 vCPUs (Intel Xeon).", "Together these used 28 vCPU-minutes."]}}